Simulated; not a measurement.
{"formula": "Lu3Ir2Hg", "space_group": "P4/mmm", "property": "orbital make-up of the electronic states", "method": {"name": "r²SCAN, with Löwdin's projections of the states", "program": "our DFT code", "known_error": "In our tests on 61 crystals, our DFT code and VASP agreed within 0.05 eV on a centre and 1 point on a share nine times in ten, but another choice of orbitals often changes a share by 10 to 60% of itself, and typically moves a centre by 0.1 eV, or by 0.3 for an early metal's d and 0.7 for a metal's p."}, "notes": ["Our DFT code projects the states on free atoms' orbitals, made orthogonal by Löwdin's method, and our own script averages over energy, so counts and shares are approximate.", "A shell's centre is the mean energy of the middle 80% of its filled states, over all its element's atoms, and its marks are the means around their 10% and 90% points. Its count includes its share of the bonds, so a formally empty shell has one too.", "Energies are from the Fermi level, and states are counted down to −12 eV, or −17 for Lu 5d and Hg 5d. A shell may have gaps between its marks, so its centre is a mean and needn't be a level. Weight in a distant band can pull a mark far out, and the centre too.", "Densities of states are of both spins, and are converged to about 5%, except beside narrow peaks and in dips. Those at the Fermi level are averaged over about 0.1 eV, so beside a steep edge they take in its tail.", "The rest of the states lies in shells that aren't named, such as most elements' outer s, or in no orbital, as between the atoms. Most metals' empty p shells aren't projected on, so their neighbours' counts and shares take in part of that weight.", "The d shell of Lu is wide enough to take in part of the neighbours' states, so its weight in the filled states and at the Fermi level can be too high.", "r²SCAN puts Lu's filled 4f levels too high, so their centre is too shallow."], "caution": "The crystal's structure or ground state is in some doubt; see the notes after the results.", "values": {"filled_shells": {"Lu 5d": {"electrons_per_atom": 2.3, "centre_eV": -2.98, "lower_mark_eV": -5.7, "upper_mark_eV": -0.7}, "Lu 4f": {"electrons_per_atom": 14.0, "centre_eV": -4.86, "lower_mark_eV": -5.0, "upper_mark_eV": -4.5}, "Ir 5d": {"electrons_per_atom": 8.0, "centre_eV": -2.92, "lower_mark_eV": -4.4, "upper_mark_eV": -1.7}, "Hg 5d": {"electrons_per_atom": 9.8, "centre_eV": -7.99, "lower_mark_eV": -8.4, "upper_mark_eV": -7.4}}, "states_at_the_fermi_level_per_eV_per_atom": 0.42, "mean_states_per_eV_per_atom_in_ranges_from_the_fermi_level": {"−1.5 to 0 eV": 0.39, "−0.3 to 0 eV": 0.33, "0 to 0.3 eV": 0.51, "0 to 1.5 eV": 0.57}, "shares_at_the_fermi_level_percent": {"Lu 5d": 42, "Ir 5d": 32, "Hg 5d": 1, "the rest": 26}, "states_at_the_fermi_level_per_eV_per_atom_of_its_element": {"Lu 5d": 0.35, "Lu 4f": 0.002, "Ir 5d": 0.4, "Hg 5d": 0.022}}, "structure": {"cell": {"a": 3.346, "c": 10.852}, "sites": [["Lu", "1a", 0, 0, 0], ["Lu", "2g", 0, 0, 0.3083], ["Ir", "2h", 0.5, 0.5, 0.1585], ["Hg", "1d", 0.5, 0.5, 0.5]], "relaxed_in": "r²SCAN", "starting_structure": "a calculated one from the Alexandria database"}, "ground_state": {"method": "r²SCAN", "program": "our DFT code", "energy_above_hull_meV_per_atom": 0, "magnetic_order": "antiferromagnetic", "kind_of_order_is_decided_in_this_method": false}, "notes_on_the_results": {"notes": ["Within 1.5 eV of the Fermi level the density of states, per eV and atom and averaged over about 0.1 eV, is highest (0.70) at +1.10 eV. Within 1.5 eV of the Fermi level it is lowest (0.27) at −1.20 eV.", "These states are calculated without spin–orbit coupling, which would split Hg 5d, Ir 5d and Lu 4f.", "The remaining notes are on the crystal's structure and ground state.", "The magnetic order is undecided, since the lowest states are too close to rank with confidence. Only some starts reach its moments, and DFT often gives such a metal moments that the real one lacks, so this one's may not be real."]}, "run_times": {"this_property": ["Our DFT code, r²SCAN single point with density of states, 3 runs (12 atoms, 1,200-point k-mesh for the density of states, spin-polarised): from 91 s (363 k-points) to 1.7 min (768 k-points) on 16 vCPUs (Intel Xeon), summing to 4.8 min."]}}